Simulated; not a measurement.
{"formula": "RbCuZrSe3", "space_group": "Cmcm", "property": "an insulator's quasiparticle gap, as photoemission measures it", "method": {"name": "G₀W₀, starting from the crystal as relaxed in r²SCAN+rVV10", "program": "dft", "settings": {"start": "PBE"}, "as_run": ["G₀W₀ from PBE, by the DFT code, on the structure that r²SCAN+rVV10 relaxed in the DFT code, with the screening's full dependence on frequency and without spin–orbit coupling or phonons."], "by_quantity": ["band gap, least direct gap: G₀W₀ from PBE"], "in_general": "One step of many-body perturbation theory corrects a starting functional's band edges for screened exchange and correlation. Excitons, phonons and spin–orbit coupling, which usually lower absorption edges, are left out. Started from r²SCAN it averaged 0.1 eV above 24 simple solids' measured gaps, and started from HSE06 0.3, scattering by 0.2. Those tests extrapolated the basis, where this calculation takes the DFT code's correction for it, and their errors needn't hold where compact d or f levels form a band edge. The DFT code calculates the quasiparticle levels. Our own scripts extrapolate them in k-points, apply the DFT code's correction for the incomplete basis, interpolate the corrections onto the crystal's denser bands, and for heavy atoms may estimate spin–orbit coupling from its effect in r²SCAN.", "caveats": ["One step of GW depends on its start. From PBE it usually leaves gaps too narrow, most with shallow filled d levels, or where it more than doubles PBE's gap."]}, "notes": ["G₀W₀ from PBE, by the DFT code, on the structure that r²SCAN+rVV10 relaxed in the DFT code, with the screening's full dependence on frequency and without spin–orbit coupling or phonons."], "caution": "Some of these results are doubtful; see the notes after them.", "values": {"band_gap_by_G₀W₀_from_PBE_in_eV": 1.17, "least_direct_gap_by_G₀W₀_from_PBE_in_eV": 1.18, "excess_of_the_least_direct_gap_over_the_band_gap_by_G₀W₀_from_PBE_in_eV": 0}, "structure": {"cell": {"a": 3.891, "b": 15.067, "c": 10.187}, "sites": [["Rb", "4c", 0, 0.2543, 0.25], ["Cu", "4c", 0, 0.5346, 0.25], ["Zr", "4a", 0, 0, 0], ["Se", "4c", 0, 0.9374, 0.25], ["Se", "8f", 0, 0.3791, 0.5518]], "relaxed_in": "r²SCAN+rVV10", "starting_structure": "a calculated one from the Alexandria database"}, "notes_on_the_results": {"notes": ["Band gap by G₀W₀: 1.17 eV, direct, at Γ. Other k-points, in another valley or along a flat band, lie so near an edge in energy that whether the gap is direct is too close to tell. Taken at face value, the valence band is 0.04 eV lower at a point near k = (0, 0.67, 0) than at Γ, and the conduction band is about as high at the zone-boundary point k = (0, 1, 0) as at Γ. Here k is in the reciprocal axes of the conventional cell.", "In PBE, G₀W₀'s two edge states lie 0.29 eV apart. With bare exact exchange in place of PBE's exchange and correlation they would lie 8.2 eV apart, so screening takes back 7.0 eV. The quasiparticles' weights Z are 0.68 at the top and 0.69 at the bottom.", "Convergence: 48 k-points, with the screening and the empty bands cut off at 100 eV, give an unconverged 0.89 eV between the final edge states. Extrapolating the mesh, from 24 and 48 points, changes that by +0.04 eV. The DFT code's own correction for the incomplete basis, taken from two further runs on that finer mesh, one without it and one with it and with the program's own choice of bands and screening cutoff, changes those states' separation by +0.24 eV. The numerical error is about ±0.25 eV, mostly from the basis. That error's share from the basis isn't measured for this crystal, but is taken as 40% of the correction, and at least 0.25 eV.", "So narrow a gap in PBE screens too strongly, and one step of GW from it is unreliable. The compact d levels of Cu converge very slowly with the basis in GW, so where they form a band edge, the gap rests on the DFT code's correction for that basis, and may be off by a few tenths of an eV. Spin–orbit coupling narrows r²SCAN's gap by 0.03 eV."], "on_the_method": {"caveats": ["So narrow a gap in PBE screens too strongly, and one step of GW from it is unreliable. The compact d levels of Cu converge very slowly with the basis in GW, so where they form a band edge, the gap rests on the DFT code's correction for that basis, and may be off by a few tenths of an eV.", "The numerical error is about ±0.25 eV, mostly from the basis. That error's share from the basis isn't measured for this crystal, but is taken as 40% of the correction, and at least 0.25 eV."], "uncertainty_of_the_calculation": {"band gap": "0.25 eV"}}}, "run_times": {"this_calculation": ["G₀W₀@PBE quasiparticle energies with their ground state, 2 runs (12 atoms, 766 bands, 100 eV screening cutoff): 18 min (24 k-points) and 19 min (48 k-points) on 16 vCPUs.", "G₀W₀@PBE quasiparticle energies without the basis correction, with their ground state (12 atoms, 48 k-points, 766 bands, 100 eV screening cutoff): 2.1 min on 16 vCPUs (Intel Xeon).", "G₀W₀@PBE quasiparticle energies with the basis correction, with their ground state (12 atoms, 48 k-points, 482 bands, 100 eV screening cutoff): 2.2 min on 16 vCPUs (Intel Xeon).", "r²SCAN+rVV10 single point with band energies (12 atoms, 80 k-points, bands at 11 k-points): 19 s on 4 vCPUs (Intel Xeon).", "r²SCAN single point, 2 runs (12 atoms): 22 s (48 k-points) and 30 s (144 k-points) on 4 vCPUs (Intel Xeon).", "r²SCAN single point with band energies (12 atoms, 80 k-points, bands at 99 k-points): 20 s on 16 vCPUs (AMD EPYC).", "r²SCAN single point with band energies (12 atoms, 80 k-points, bands at 8 k-points): 15 s on 4 vCPUs (Intel Xeon).", "r²SCAN+SOC single point with band energies (12 atoms, 81 k-points, with a search for the band edges over many further k-points): 15 s on 16 vCPUs (AMD EPYC).", "Together these used 11 vCPU-hours."]}}